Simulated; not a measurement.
{"subject": "A step of wet etching: the Si–N bond of Si(NHSiH₃)₂(NH₂)–NH₂, attacked in water by OH⁻, with 3 further water molecules", "context": "The cluster is a free molecule that stands for one site of silicon nitride, with no lattice to hold it. The etchant is met in TMAH, KOH and ammonia baths. Clusters and etchants are crossed systematically, so this needn't be a workable etch, and one step's rate isn't a film's etch rate.", "cluster_smiles": "N[Si:1](N[SiH3])(N[SiH3])[NH2:2]", "etchant_smiles": "[OH-:3]", "numbered_atoms": "1 is the centre, 2 leaves it, and 3 or an atom like it attacks. Protons on N, O, S and halogens are free to move, so the names are of the starting forms.", "total_charge": -1, "method": {"search": "A learned potential (OrbMol-v2), with a correction for the solvent that we fitted to DFT, searched at random for the complexes, intermediates and saddles, with protons passing directly or by way of the other molecules. It kept only paths on which the named etchant breaks the named bond, though a water may bind the centre too, and which leave the cluster's other bonds whole. So an attack by another of the molecules, on another bond or on a capping group may be faster. Most of that search ran on a quicker network that we taught to copy the potential, which then refined the lowest. All structures are closed shells, so no path by way of radicals, or of the solid's own electrons and holes, was searched.", "structures_and_vibrations": "B3LYP-D4 in PySCF, in a C-PCM continuum of water with SMD's radii (but at least 2 Å for metals), then converged the lowest candidates, followed each saddle downhill to both its ends by relaxations in short steps, and gave the vibrations, by differences of its forces. Its basis is def2-SVP on H to F, and def2-TZVP on heavier atoms without the main groups' f functions, with diffuse functions on N, chalcogens and halogens. Every structure, vibration and energy here is from DFT or beyond. ", "energies": "Final energies are single points by PySCF, in the def2-TZVPD basis with density fitting, in SMD's continuum of water at 25 °C, with SMD18's radii for Br and I and at least 2 Å for each metal. Elements past Kr have def2's scalar-relativistic core potentials, and there is no other relativity, no spin–orbit coupling and no counterpoise correction. The second continuum is C-PCM, with 1.2 times the van der Waals radii (1.32 Å for H, and at least 2.4 Å for metals) and no surface tensions. The values in a vacuum are on the same structures. There most ions with two or more negative charges don't bind their last electrons, which only the basis holds in. CCSD(T) is a composite estimate of its basis limit in a vacuum, with ωB97M-V's solvation energy added: Hartree–Fock in quadruple zeta, MP2's correlation extrapolated from triple and quadruple zeta (both by PySCF), and Psi4's DLPNO-CCSD(T) less its local MP2 in triple zeta, with its normal cut-offs, but for a tight one on pairs and looser ones on triples. The bases are jun-cc-pV(n+d)Z for H, B to F and Al to Cl, cc-pwCVnZ for the d block, and aug-cc-pwCVnZ less its highest diffuse shell for the heavier p block, with core potentials from Cu on. The d block's outer cores and the heavier p block's d shells are correlated, and other cores are frozen. On 14 small reactions of ours, the local approximation was 0.014 eV (0.6% of their mean size) from canonical CCSD(T) on average, and at most 0.04 eV (3%), and bound every complex a little too weakly.", "charges_and_bond_orders": "Charges, Wiberg's bond orders (both in intrinsic atomic orbitals) and frontier levels are ωB97M-V's in SMD. Atoms are numbered by their lines in that point's own structure, and angles are in degrees.", "free_energies": "A free energy adds to each method's energy the zero-point and thermal terms of a rigid rotor and harmonic oscillator, with Grimme's free-rotor entropy for soft modes, at 1 mol/L. Each state is the lowest arrangement that was found for it, with no symmetry number or entropy of conformers, so values are for one bond. Changes of conformer and of hydrogen bonds, the moves of protons away from an intermediate's centre or within the reactants' and products' complexes, and a metal's uptake of water are all taken to be fast.", "barriers_and_rates": "The barrier is the largest rise in free energy along the path, from the separate reactants, their complex, or any intermediate that is reached before that rise's top. B3LYP-D4, with estimated thermal terms, judges which minima off the path are so reached. But where such a minimum seemed deep enough to raise the barrier, and its way in lay within about 30 kJ/mol of that top, ωB97M-V at 25 °C settles it for all methods. Every method's barrier is along the path that is lowest by ωB97M-V, which needn't be its own lowest. Rates are Eyring's, with no tunnelling or recrossing. The continuum is that of pure water at 25 °C at every temperature, which is a rough stand-in for a hot or concentrated bath, and its own entropy is counted in the energy. Bringing molecules together costs a gas's entropy here, so a barrier from the separate reactants probably grows too fast with temperature, by roughly 15 kJ/mol in 100 K, and these rates give no reliable activation energy."}, "known_errors": "These calculations missed their check against measurements, in every method. On 31 measured rates of molecules in water, ωB97M-V's barriers are 13 kJ/mol (17%) off on average, which is over a hundredfold in rate. It orders 49 of 53 clearly different pairs of molecules' rates rightly, but its differences are about as far off as the measured ones are large. Against 19 etch rates of Si, Ge and their compounds, each taken as one site's barrier, it's 27 kJ/mol (30%) off, and orders only 16 of 21 clear pairs rightly, so it doesn't predict selectivities. Its 22 activation energies are 30 kJ/mol (51%) too low on average. No molecule tested an oxidation, fluoride's attack on Si, or any bond of Si or Ge but Si–O, and nothing tested HfO₂, ZrO₂, a low-k film or any III–V compound but AlN. For Si–N bonds, ωB97M-V's barriers are 38 kJ/mol (40%) too low on average against six etch rates of silicon nitride, and they wrongly make it faster than silica in dilute HF. Water's own path also runs in such a bath, so a barrier above water's doesn't mean that this etchant slows the step. In our own tests, three new searches in place of the one, with an earlier and less thorough way of following them up, moved 102 barriers by 4 kJ/mol (6%) on average, 13 of them by over 10, and by at most 26. Converging and vibrating the structures again in a triple-zeta basis on every atom moved 21 smaller cases' barriers by 1.2 kJ/mol (1.4%) on average, and by at most 4. The forces leave out the grid's response. Adding it, on a finer grid, moved 34 structures' free energies by 0.3 kJ/mol on average (0.4% of a typical barrier), and by at most 3.", "separate_reactants": {"about": "The zero of every level is the cluster alone at 1 mol/L, and the etchant together with its waters at 1 mol/L, each in the continuum.", "cluster": {"centre": "Si2", "centre's_charge": 1.74, "centre's_neighbours": [{"atoms": "Si2–N3", "group": "NH₂, which leaves", "length_ang": 1.723, "bond_order": 0.78, "charge": -1.05, "hydrogen_bonds_accepted": 0}, {"atoms": "Si2–N1", "group": "NH₂", "length_ang": 1.717, "bond_order": 0.82, "charge": -1.05, "hydrogen_bonds_accepted": 0, "angle_from_the_leaving_atom": 124}, {"atoms": "Si2–N4", "group": "NH(Si)", "length_ang": 1.727, "bond_order": 0.76, "charge": -1.2, "hydrogen_bonds_accepted": 0, "angle_from_the_leaving_atom": 103}, {"atoms": "Si2–N6", "group": "NH(Si)", "length_ang": 1.727, "bond_order": 0.76, "charge": -1.2, "hydrogen_bonds_accepted": 0, "angle_from_the_leaving_atom": 103}], "highest_filled_eV": -9.36, "lowest_empty_eV": 0.837}, "etchant_with_its_waters": {"molecules": "OH⁻ + 3 H₂O", "highest_filled_eV": -9.85}}, "mechanism": "associative: the centre takes a new group, and the bond breaks afterwards", "lowest_path_found": [{"point": "the reactants' complex", "molecules": "Si₃H₁₂N₄ + OH⁻ + 3 H₂O", "free_energy_at_25_C_kJ_per_mol": {"ωB97M-V": 30.2, "PBE0-D3(BJ)": 25.4, "r²SCAN-D4": 23.4, "LC-ωPBE-D3(BJ)": 31.8, "CCSD(T)": 34.0, "ωB97M-V in C-PCM": 34.5}, "energy_without_thermal_terms_by_ωB97M-V_kJ_per_mol": -36.7, "centre": "Si2", "centre's_charge": 1.74, "centre's_neighbours": [{"atoms": "Si2–N7", "group": "NH₂, which leaves", "length_ang": 1.727, "bond_order": 0.77, "charge": -1.03, "hydrogen_bonds_accepted": 1}, {"atoms": "Si2–N1", "group": "NH₂", "length_ang": 1.729, "bond_order": 0.79, "charge": -1.02, "hydrogen_bonds_accepted": 1, "angle_from_the_leaving_atom": 104}, {"atoms": "Si2–N3", "group": "NH(Si)", "length_ang": 1.729, "bond_order": 0.76, "charge": -1.19, "hydrogen_bonds_accepted": 0, "angle_from_the_leaving_atom": 105}, {"atoms": "Si2–N5", "group": "NH(Si)", "length_ang": 1.715, "bond_order": 0.79, "charge": -1.2, "hydrogen_bonds_accepted": 0, "angle_from_the_leaving_atom": 117}]}, {"point": "saddle 1", "what": "Between the two ends of its descents, Si2–O8 forms.", "unstable_mode_per_cm": "134i", "that_mode_mostly_changes": ["Si2–O8"], "free_energy_at_25_C_kJ_per_mol": {"ωB97M-V": 59.1, "PBE0-D3(BJ)": 62.4, "r²SCAN-D4": 56.6, "LC-ωPBE-D3(BJ)": 64.1, "CCSD(T)": 65.9, "ωB97M-V in C-PCM": 61.6}, "energy_without_thermal_terms_by_ωB97M-V_kJ_per_mol": -10.7, "centre": "Si2", "centre's_charge": 1.71, "centre's_neighbours": [{"atoms": "Si2–N7", "group": "NH₂, which leaves", "length_ang": 1.754, "bond_order": 0.73, "charge": -0.99, "hydrogen_bonds_accepted": 1}, {"atoms": "Si2–N1", "group": "NH₂", "length_ang": 1.731, "bond_order": 0.8, "charge": -1.03, "hydrogen_bonds_accepted": 0, "angle_from_the_leaving_atom": 121}, {"atoms": "Si2–N3", "group": "NH(Si)", "length_ang": 1.763, "bond_order": 0.69, "charge": -1.19, "hydrogen_bonds_accepted": 0, "angle_from_the_leaving_atom": 100}, {"atoms": "Si2–N5", "group": "NH(Si)", "length_ang": 1.733, "bond_order": 0.75, "charge": -1.18, "hydrogen_bonds_accepted": 0, "angle_from_the_leaving_atom": 114}, {"atoms": "Si2–O8", "group": "OH", "length_ang": 2.524, "bond_order": 0.16, "charge": -0.93, "hydrogen_bonds_accepted": 2, "angle_from_the_leaving_atom": 78}]}, {"point": "intermediate 1", "what": "an adduct", "molecules": "Si₃H₁₃N₄O⁻ + 3 H₂O", "free_energy_at_25_C_kJ_per_mol": {"ωB97M-V": 39.8, "PBE0-D3(BJ)": 40.4, "r²SCAN-D4": 33.9, "LC-ωPBE-D3(BJ)": 45.9, "CCSD(T)": 41.3, "ωB97M-V in C-PCM": 38.4}, "energy_without_thermal_terms_by_ωB97M-V_kJ_per_mol": -50.9, "centre": "Si2", "centre's_charge": 1.7, "centre's_neighbours": [{"atoms": "Si2–N7", "group": "NH₂, which leaves", "length_ang": 1.791, "bond_order": 0.69, "charge": -0.98, "hydrogen_bonds_accepted": 1}, {"atoms": "Si2–N1", "group": "NH₂", "length_ang": 1.86, "bond_order": 0.6, "charge": -0.99, "hydrogen_bonds_accepted": 1, "angle_from_the_leaving_atom": 91}, {"atoms": "Si2–N3", "group": "NH(Si)", "length_ang": 1.786, "bond_order": 0.67, "charge": -1.15, "hydrogen_bonds_accepted": 1, "angle_from_the_leaving_atom": 121}, {"atoms": "Si2–N5", "group": "NH(Si)", "length_ang": 1.765, "bond_order": 0.71, "charge": -1.17, "hydrogen_bonds_accepted": 0, "angle_from_the_leaving_atom": 119}, {"atoms": "Si2–O8", "group": "OH", "length_ang": 1.825, "bond_order": 0.48, "charge": -0.91, "hydrogen_bonds_accepted": 0, "angle_from_the_leaving_atom": 89}]}, {"point": "saddle 2", "what": "Between the two ends of its descents, H25 moves from O11 to N7.", "unstable_mode_per_cm": "1016i", "that_mode_mostly_changes": ["N7–H25", "O11–H25"], "free_energy_at_25_C_kJ_per_mol": {"ωB97M-V": 38.5, "PBE0-D3(BJ)": 36.0, "r²SCAN-D4": 27.4, "LC-ωPBE-D3(BJ)": 38.9, "CCSD(T)": 42.9, "ωB97M-V in C-PCM": 41.5}, "energy_without_thermal_terms_by_ωB97M-V_kJ_per_mol": -39.7, "note": "By ωB97M-V, with the thermal terms, it lies under a neighbouring minimum, and so is no barrier from that side.", "centre": "Si2", "centre's_charge": 1.69, "centre's_neighbours": [{"atoms": "Si2–N7", "group": "NH₂, which leaves", "length_ang": 1.911, "bond_order": 0.53, "charge": -0.89, "hydrogen_bonds_accepted": 1}, {"atoms": "Si2–N1", "group": "NH₂", "length_ang": 1.778, "bond_order": 0.71, "charge": -1.0, "hydrogen_bonds_accepted": 1, "angle_from_the_leaving_atom": 92}, {"atoms": "Si2–N3", "group": "NH(Si)", "length_ang": 1.764, "bond_order": 0.71, "charge": -1.17, "hydrogen_bonds_accepted": 0, "angle_from_the_leaving_atom": 90}, {"atoms": "Si2–N5", "group": "NH(Si)", "length_ang": 1.769, "bond_order": 0.7, "charge": -1.16, "hydrogen_bonds_accepted": 1, "angle_from_the_leaving_atom": 91}, {"atoms": "Si2–O8", "group": "OH", "length_ang": 1.802, "bond_order": 0.5, "charge": -0.91, "hydrogen_bonds_accepted": 0, "angle_from_the_leaving_atom": 177}], "other_changing_bonds": [{"atoms": "N7–H25", "length_ang": 1.323, "bond_order": 0.42}, {"atoms": "O11–H25", "length_ang": 1.201, "bond_order": 0.45}]}, {"point": "intermediate 2", "what": "an adduct", "molecules": "Si₃H₁₄N₄O + OH⁻ + 2 H₂O", "free_energy_at_25_C_kJ_per_mol": {"ωB97M-V": 13.8, "PBE0-D3(BJ)": 16.1, "r²SCAN-D4": 7.0, "LC-ωPBE-D3(BJ)": 18.5, "CCSD(T)": 17.8, "ωB97M-V in C-PCM": 16.2}, "energy_without_thermal_terms_by_ωB97M-V_kJ_per_mol": -64.9, "centre": "Si2", "centre's_charge": 1.72, "centre's_neighbours": [{"atoms": "Si2–N7", "group": "NH₃, which leaves", "length_ang": 2.207, "bond_order": 0.3, "charge": -0.77, "hydrogen_bonds_accepted": 0}, {"atoms": "Si2–N1", "group": "NH₂", "length_ang": 1.756, "bond_order": 0.74, "charge": -1.01, "hydrogen_bonds_accepted": 1, "angle_from_the_leaving_atom": 83}, {"atoms": "Si2–N3", "group": "NH(Si)", "length_ang": 1.747, "bond_order": 0.74, "charge": -1.18, "hydrogen_bonds_accepted": 0, "angle_from_the_leaving_atom": 85}, {"atoms": "Si2–N5", "group": "NH(Si)", "length_ang": 1.795, "bond_order": 0.63, "charge": -1.18, "hydrogen_bonds_accepted": 0, "angle_from_the_leaving_atom": 179}, {"atoms": "Si2–O8", "group": "OH", "length_ang": 1.662, "bond_order": 0.73, "charge": -0.95, "hydrogen_bonds_accepted": 0, "angle_from_the_leaving_atom": 85}], "imaginary_modes_counted_as_real_per_cm": ["80i"]}, {"point": "saddle 3", "what": "Between the two ends of its descents, Si2–N7 breaks.", "unstable_mode_per_cm": "82i", "that_mode_mostly_changes": ["Si2–N7"], "free_energy_at_25_C_kJ_per_mol": {"ωB97M-V": 12.3, "PBE0-D3(BJ)": 15.3, "r²SCAN-D4": 6.1, "LC-ωPBE-D3(BJ)": 18.0, "CCSD(T)": 17.0, "ωB97M-V in C-PCM": 14.1}, "energy_without_thermal_terms_by_ωB97M-V_kJ_per_mol": -62.6, "note": "By ωB97M-V, with the thermal terms, it lies under a neighbouring minimum, and so is no barrier from that side.", "centre": "Si2", "centre's_charge": 1.73, "centre's_neighbours": [{"atoms": "Si2–N7", "group": "NH₃, which leaves", "length_ang": 2.374, "bond_order": 0.23, "charge": -0.79, "hydrogen_bonds_accepted": 0}, {"atoms": "Si2–N1", "group": "NH₂", "length_ang": 1.75, "bond_order": 0.75, "charge": -1.01, "hydrogen_bonds_accepted": 1, "angle_from_the_leaving_atom": 80}, {"atoms": "Si2–N3", "group": "NH(Si)", "length_ang": 1.74, "bond_order": 0.74, "charge": -1.18, "hydrogen_bonds_accepted": 0, "angle_from_the_leaving_atom": 83}, {"atoms": "Si2–N5", "group": "NH(Si)", "length_ang": 1.778, "bond_order": 0.65, "charge": -1.19, "hydrogen_bonds_accepted": 0, "angle_from_the_leaving_atom": 179}, {"atoms": "Si2–O8", "group": "OH", "length_ang": 1.653, "bond_order": 0.75, "charge": -0.95, "hydrogen_bonds_accepted": 0, "angle_from_the_leaving_atom": 83}]}, {"point": "the products' complex", "molecules": "Si₃H₁₀N₃O⁻ + NH₃ + 3 H₂O", "free_energy_at_25_C_kJ_per_mol": {"ωB97M-V": -40.2, "PBE0-D3(BJ)": -40.8, "r²SCAN-D4": -48.1, "LC-ωPBE-D3(BJ)": -34.8, "CCSD(T)": -39.2, "ωB97M-V in C-PCM": -37.8}, "energy_without_thermal_terms_by_ωB97M-V_kJ_per_mol": -112.1, "centre": "Si2", "centre's_charge": 1.75, "centre's_neighbours": [{"atoms": "Si2–N7", "group": "NH₃, which leaves", "length_ang": 4.154, "bond_order": 0, "charge": -0.85, "hydrogen_bonds_accepted": 1}, {"atoms": "Si2–N1", "group": "NH₂", "length_ang": 1.748, "bond_order": 0.73, "charge": -1.02, "hydrogen_bonds_accepted": 1}, {"atoms": "Si2–N3", "group": "NH(Si)", "length_ang": 1.738, "bond_order": 0.72, "charge": -1.2, "hydrogen_bonds_accepted": 0}, {"atoms": "Si2–N5", "group": "NH(Si)", "length_ang": 1.742, "bond_order": 0.7, "charge": -1.2, "hydrogen_bonds_accepted": 0}, {"atoms": "Si2–O8", "group": "O", "length_ang": 1.597, "bond_order": 0.94, "charge": -1.08, "hydrogen_bonds_accepted": 2}]}], "barrier": {"at_25_C_kJ_per_mol": {"ωB97M-V": 59.1, "PBE0-D3(BJ)": 62.4, "r²SCAN-D4": 56.6, "LC-ωPBE-D3(BJ)": 64.1, "CCSD(T)": 65.9, "ωB97M-V in C-PCM": 61.6}, "range_over_the_methods_kJ_per_mol": 9.3, "that_range_as_percent_of_ωB97M-V's_barrier": 16, "by_ωB97M-V_it_runs": "from the separate reactants to saddle 1", "its_parts_by_ωB97M-V_kJ_per_mol": {"energy_in_a_vacuum": -68.7, "the_continuum": 58.0, "zero_point_energy": 12.1, "thermal_enthalpy": -2.9, "minus_T_times_entropy": 60.6}, "the_same_rise_by_the_structures'_B3LYP-D4_kJ_per_mol": 69.1}, "rates": [{"celsius": 25, "barrier_by_ωB97M-V_kJ_per_mol": 59.1, "log10_of_the_rate_per_second_with_1_mol_per_L_of_etchant": {"ωB97M-V": 2.4, "PBE0-D3(BJ)": 1.9, "r²SCAN-D4": 2.9, "LC-ωPBE-D3(BJ)": 1.6, "CCSD(T)": 1.2, "ωB97M-V in C-PCM": 2.0}, "log10_of_the_dilute_rate_constant_from_the_separate_reactants_by_ωB97M-V_L_per_mol_s": 2.4}, {"celsius": 80, "barrier_by_ωB97M-V_kJ_per_mol": 70.2, "log10_of_the_rate_per_second_with_1_mol_per_L_of_etchant": {"ωB97M-V": 2.5, "PBE0-D3(BJ)": 2.0, "r²SCAN-D4": 2.9, "LC-ωPBE-D3(BJ)": 1.7, "CCSD(T)": 1.5, "ωB97M-V in C-PCM": 2.1}}], "net_reaction": {"about": "That bond's reaction with the neutral reagent, between separate molecules in the continuum with no explicit water, each at 1 mol/L but for water, which is pure. Against eight measured equilibria, ωB97M-V's net reactions are 28 kJ/mol (109%) too favourable for the four in which HF replaces a borate's OH, and 6 (47%) off on average for the rest.", "smiles": "N[Si](N)(N[SiH3])N[SiH3] + O >> N + N[Si](O)(N[SiH3])N[SiH3]", "free_energy_at_25_C_kJ_per_mol": {"ωB97M-V": -49.8, "PBE0-D3(BJ)": -46.9, "r²SCAN-D4": -51.9, "LC-ωPBE-D3(BJ)": -47.0, "CCSD(T)": -48.9, "ωB97M-V in C-PCM": -56.0}, "energy_without_thermal_terms_by_ωB97M-V_kJ_per_mol": -38.3}, "other_saddles_or_held_points": {"about": "These are the structures' own B3LYP-D4 energies, with no thermal terms, above the reactants' complex. None is on the paths above.", "list": [{"between": ["the products' complex", "an adduct"], "is_a_saddle": true, "energy_kJ_per_mol": 14.5, "changing_bonds_ang": ["N–H 1.07", "Si–N 2.33"]}, {"between": ["intermediate 1", "an adduct"], "is_a_saddle": true, "energy_kJ_per_mol": 17.8, "changing_bonds_ang": ["N–H 1.33", "O–H 1.20"]}, {"between": ["an adduct", "an adduct"], "is_a_saddle": true, "energy_kJ_per_mol": 24.4, "changing_bonds_ang": ["N–H 1.18", "O–H 1.36"]}, {"between": ["the products' complex", "an adduct"], "is_a_saddle": true, "energy_kJ_per_mol": 35.9, "changing_bonds_ang": ["N–H 1.24", "Si–N 2.10", "O–H 1.29", "O–H 1.02", "O–H 1.55"]}, {"between": ["an adduct", "an adduct"], "is_a_saddle": true, "energy_kJ_per_mol": 36.0, "changing_bonds_ang": ["O–H 1.14", "O–H 1.30"]}]}, "starts_in_the_search": 8666, "series": ["Si–NH₂, with NH₂ or NHSiH₃ on the centre, in which what changes is the number of NHSiH₃ groups on the centre", "Si(NHSiH₃)₂(NH₂)–NH₂ with each etchant"], "structures_ang": {"the separate cluster": ["N -2.078 -1.458 -0.126", "Si -0.740 -0.382 -0.084", "N -0.831 1.268 -0.572", "N 0.408 -1.050 -1.188", "Si 1.712 -0.251 -1.990", "N -0.308 -0.267 1.584", "Si 0.581 0.983 2.375", "H -2.837 -1.350 0.543", "H -2.434 -1.792 -1.020", "H -0.946 1.498 -1.558", "H -1.343 1.936 0.000", "H 0.391 -2.064 -1.290", "H 2.580 0.507 -1.050", "H 2.537 -1.284 -2.667", "H 1.243 0.717 -3.017", "H -0.499 -1.092 2.153", "H 1.868 1.288 1.695", "H -0.177 2.261 2.452", "H 0.874 0.532 3.760"], "the reactants' complex": ["N -0.623 -0.079 1.942", "Si -0.956 -0.128 0.246", "N -2.585 -0.018 -0.320", "Si -3.716 -1.294 -0.606", "N -0.156 1.237 -0.418", "Si -0.427 1.955 -1.961", "N -0.404 -1.687 -0.249", "O 2.355 2.305 0.862", "O 3.465 0.040 0.355", "O 2.192 -1.201 -1.599", "O 2.109 -1.023 2.382", "H -0.689 0.830 2.399", "H -1.082 -0.777 2.528", "H -2.991 0.918 -0.331", "H -3.918 -2.163 0.585", "H -5.018 -0.682 -0.971", "H -3.273 -2.181 -1.713", "H 0.688 1.571 0.068", "H -1.685 2.748 -2.016", "H -0.520 0.942 -3.047", "H 0.707 2.867 -2.257", "H -0.842 -2.192 -1.015", "H -0.021 -2.334 0.437", "H 2.214 2.318 1.820", "H 2.851 1.426 0.679", "H 4.430 0.000 0.408", "H 1.314 -1.348 -1.184", "H 2.723 -0.733 -0.882", "H 1.202 -0.673 2.229", "H 2.658 -0.643 1.630"], "saddle 1": ["N -1.750 -1.033 0.918", "Si -0.556 -0.009 0.195", "N -1.240 1.575 0.559", "Si -2.266 2.031 1.857", "N 0.953 0.067 1.044", "Si 1.643 1.487 1.721", "N -0.401 0.121 -1.547", "O 0.464 -2.233 -0.425", "O -1.334 -3.361 -1.878", "O 2.727 -1.536 -1.569", "O 2.039 1.234 -2.186", "H -1.613 -2.037 0.835", "H -2.723 -0.806 0.718", "H -1.022 2.322 -0.100", "H -3.678 1.577 1.696", "H -2.291 3.516 1.949", "H -1.800 1.484 3.158", "H 1.579 -0.725 0.920", "H 0.884 2.036 2.875", "H 3.004 1.130 2.207", "H 1.805 2.606 0.747", "H -1.166 0.631 -1.992", "H -0.280 -0.765 -2.033", "H 0.621 -2.753 0.375", "H -0.868 -3.987 -2.452", "H -0.600 -2.938 -1.293", "H 2.608 -0.586 -1.763", "H 1.862 -1.812 -1.118", "H 2.278 1.859 -1.485", "H 1.121 0.907 -1.936"], "intermediate 1": ["N -1.444 -1.161 -1.023", "Si -0.101 -0.656 0.161", "N 0.787 0.144 -1.167", "Si 2.476 0.482 -1.038", "N 0.350 -2.298 0.627", "Si 1.388 -2.755 1.913", "N -1.286 0.244 1.157", "O 1.229 -0.093 1.276", "O -2.632 1.030 -2.147", "O -0.370 2.750 -1.541", "O -1.217 2.978 1.080", "H -2.169 -1.728 -0.576", "H -1.097 -1.728 -1.799", "H 0.469 -0.072 -2.112", "H 2.938 0.792 -2.428", "H 2.795 1.689 -0.234", "H 3.342 -0.634 -0.574", "H -0.145 -3.058 0.166", "H 1.000 -2.237 3.255", "H 2.830 -2.438 1.725", "H 1.312 -4.246 2.017", "H -1.259 1.965 1.095", "H -1.123 0.161 2.161", "H 1.095 0.793 1.636", "H -2.207 0.205 -1.730", "H -1.950 1.720 -2.026", "H -0.681 2.989 -0.637", "H 0.069 1.874 -1.394", "H -2.265 0.019 0.982", "H -2.136 3.268 1.174"], "saddle 2": ["N 1.596 -1.742 -0.098", "Si 0.334 -0.499 0.046", "N 0.779 1.166 -0.328", "Si 1.105 2.356 0.868", "N -1.293 -0.910 0.606", "Si -1.640 -1.375 2.231", "N -0.198 -0.752 -1.771", "O 0.752 -0.190 1.771", "O -2.733 1.587 -0.096", "O 3.618 -0.053 -1.036", "O -1.871 0.957 -2.574", "H 1.895 -2.206 0.759", "H 1.479 -2.447 -0.824", "H 0.570 1.527 -1.257", "H 2.371 2.146 1.621", "H 1.275 3.649 0.136", "H 0.025 2.596 1.864", "H -1.945 -1.275 -0.087", "H -3.010 -1.973 2.206", "H -0.751 -2.421 2.806", "H -1.703 -0.245 3.192", "H -0.574 -1.690 -1.936", "H 0.602 -0.672 -2.405", "H 1.652 -0.420 2.035", "H -1.093 0.121 -2.203", "H -2.263 0.850 0.348", "H 2.983 -0.746 -0.694", "H 3.053 0.738 -1.018", "H -2.528 0.495 -3.115", "H -2.489 1.425 -1.049"], "intermediate 2": ["N -1.876 -0.365 0.786", "Si -0.296 0.361 0.538", "N -0.099 2.097 0.513", "Si 0.759 2.980 1.717", "N 0.337 0.143 2.204", "Si 1.704 -0.781 2.650", "N -1.055 0.624 -1.517", "O 0.891 -0.568 -0.161", "O 0.757 -0.531 -4.307", "O 0.392 -2.056 -2.238", "O -1.730 -2.792 -0.775", "H -2.133 -0.534 1.757", "H -1.806 -2.013 -0.170", "H -0.419 2.644 -0.282", "H 0.120 2.989 3.060", "H 2.177 2.573 1.905", "H 0.782 4.399 1.253", "H -0.246 0.457 2.977", "H 1.880 -0.665 4.128", "H 1.610 -2.241 2.354", "H 2.970 -0.311 2.025", "H -0.335 1.023 -2.123", "H -1.874 1.233 -1.586", "H 0.705 -1.124 -0.990", "H -1.313 -0.274 -1.933", "H 0.082 -0.783 -4.953", "H 1.035 -2.778 -2.261", "H 0.605 -1.152 -3.510", "H -2.683 0.008 0.289", "H -0.940 -2.564 -1.350"], "saddle 3": ["N -1.852 -0.322 0.776", "Si -0.239 0.333 0.606", "N -0.006 2.058 0.618", "Si 0.909 2.898 1.811", "N 0.399 0.000 2.231", "Si 1.741 -0.992 2.609", "N -1.069 0.763 -1.576", "O 0.877 -0.575 -0.208", "O 0.117 -0.768 -4.558", "O 0.283 -2.006 -2.284", "O -1.844 -2.712 -0.831", "H -2.135 -0.519 1.735", "H -1.880 -1.938 -0.216", "H -0.345 2.624 -0.156", "H 0.310 2.877 3.173", "H 2.316 2.439 1.946", "H 0.955 4.326 1.382", "H -0.145 0.323 3.030", "H 1.931 -0.969 4.088", "H 1.589 -2.424 2.221", "H 3.014 -0.525 1.995", "H -0.333 1.178 -2.151", "H -1.875 1.391 -1.628", "H 0.637 -1.108 -1.044", "H -1.337 -0.109 -2.037", "H 0.515 0.101 -4.407", "H 0.937 -2.718 -2.341", "H 0.201 -1.252 -3.662", "H -2.622 0.131 0.288", "H -1.049 -2.506 -1.408"], "the products' complex": ["N -0.764 -1.743 -1.316", "Si -0.813 -0.151 -0.596", "N 0.661 0.588 -1.147", "Si 0.897 2.262 -1.468", "N -2.063 0.899 -1.203", "Si -3.242 1.713 -0.251", "N 2.909 -0.914 1.084", "O -1.016 -0.278 0.983", "O -0.457 -2.613 2.115", "O 1.458 -3.025 -0.037", "O 0.714 1.009 2.461", "H -1.528 -2.370 -1.061", "H -0.646 -1.779 -2.330", "H 1.507 0.022 -1.100", "H 2.355 2.506 -1.623", "H 0.397 3.140 -0.374", "H 0.224 2.719 -2.715", "H -2.119 1.049 -2.211", "H -4.058 2.565 -1.156", "H -4.170 0.791 0.461", "H -2.638 2.590 0.788", "H 2.262 -0.265 1.546", "H 3.558 -1.245 1.801", "H 3.462 -0.360 0.426", "H -0.697 -1.728 1.704", "H 0.227 -2.948 1.502", "H 1.997 -2.265 0.329", "H 0.723 -2.592 -0.544", "H 0.038 0.540 1.871", "H 0.823 1.884 2.062"]}, "run_times": ["search by a learned potential (OrbMol-v2) plus a model of solvation (30 atoms): 871 s on 32 vCPUs (AMD EPYC).", "convergence of saddles, with the descents to their ends, by B3LYP-D4 in C-PCM water, in PySCF, 8 runs (30 atoms): 536 to 891 s each on 8 vCPUs (AMD EPYC, Intel Xeon).", "relaxation of the lowest candidates by B3LYP-D4 in C-PCM water, in PySCF, 9 runs (18 to 30 atoms): 54 to 601 s each on 8 vCPUs (AMD EPYC).", "vibrations by B3LYP-D4 in C-PCM water, in PySCF, 7 runs (30 atoms): 618 to 956 s each on 32 vCPUs (AMD EPYC, Intel Xeon).", "search by a learned potential (OrbMol-v2) plus a model of solvation, 3 runs (11 to 19 atoms): 270 to 451 s each on 16 vCPUs (AMD EPYC).", "vibrations by B3LYP-D4 in C-PCM water, in PySCF, 2 runs (18 to 19 atoms): 224 to 234 s each on 16 vCPUs (AMD EPYC).", "relaxation of the lowest candidates by B3LYP-D4 in C-PCM water, in PySCF, 3 runs (3 to 11 atoms): 17 to 108 s each on 4 vCPUs (AMD EPYC, Intel Xeon).", "vibrations by B3LYP-D4 in C-PCM water, in PySCF, 3 runs (3 to 11 atoms): 7 to 101 s each on 4 vCPUs (AMD EPYC).", "search by a learned potential (OrbMol-v2) plus a model of solvation, 2 runs (3 to 4 atoms): 10 to 14 s each on 4 vCPUs (AMD EPYC).", "def2-TZVPD single points in PySCF, in four functionals in SMD water, and in ωB97M-V also in C-PCM and a vacuum, 12 runs (3 to 30 atoms): 14 to 1,159 s each on 4 vCPUs (AMD EPYC)."]}